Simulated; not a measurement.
{"formula": "MnFeRuSi", "space_group": "F-43m", "property": "orbital make-up of the electronic states", "method": {"name": "r²SCAN, with Löwdin's projections of the states", "program": "our DFT code", "known_error": "In our tests on 61 crystals, our DFT code and VASP agreed within 0.05 eV on a centre and 1 point on a share nine times in ten, but another choice of orbitals often changes a share by 10 to 60% of itself, and typically moves a centre by 0.1 eV, or by 0.3 for an early metal's d and 0.7 for a metal's p."}, "notes": ["Our DFT code projects the states on free atoms' orbitals, made orthogonal by Löwdin's method, and our own script averages over energy, so counts and shares are approximate.", "A shell's centre is the mean energy of the middle 80% of its filled states, over all its element's atoms, and its marks are the means around their 10% and 90% points. Its count includes its share of the bonds, so a formally empty shell has one too.", "Energies are from the Fermi level, and states are counted down to −12 eV, or −17 for Si 3p. A shell may have gaps between its marks, so its centre is a mean and needn't be a level. Weight in a distant band can pull a mark far out, and the centre too.", "Densities of states are of both spins, and are converged to about 5%, except beside narrow peaks and in dips. Those at the Fermi level are averaged over about 0.1 eV, so beside a steep edge they take in its tail.", "The rest of the states lies in shells that aren't named, such as most elements' outer s, or in no orbital, as between the atoms. Most metals' empty p shells aren't projected on, so their neighbours' counts and shares take in part of that weight.", "The remaining notes are on the crystal's structure and ground state.", "r²SCAN puts the magnetic metals Cr, Fe and Co too low in energy beside many of their compounds, so one that has been made can seem unstable, most of all where that element is among its competing phases.", "r²SCAN can give a metal moments that are too large, or that the real one lacks, and can choose the wrong order."], "caution": "The crystal's structure or ground state is in some doubt; see the notes after the results.", "structure": {"cell": {"a": 5.764}, "sites": [["Mn", "4a", 0, 0, 0], ["Fe", "4c", 0.25, 0.25, 0.25], ["Ru", "4d", 0.75, 0.75, 0.75], ["Si", "4b", 0.5, 0.5, 0.5]], "relaxed_in": "r²SCAN", "starting_structure": "a calculated one from the Open Quantum Materials Database"}, "values": {"filled_shells": {"Mn 3d": {"electrons_per_atom": 5.7, "centre_eV": -2.7, "lower_mark_eV": -5.0, "upper_mark_eV": -1.0}, "Fe 3d": {"electrons_per_atom": 7.0, "centre_eV": -1.87, "lower_mark_eV": -4.3, "upper_mark_eV": -0.5}, "Ru 4d": {"electrons_per_atom": 7.6, "centre_eV": -3.18, "lower_mark_eV": -5.8, "upper_mark_eV": -1.0}, "Si 3p": {"electrons_per_atom": 3.0, "centre_eV": -4.61, "lower_mark_eV": -6.6, "upper_mark_eV": -1.6}}, "states_at_the_fermi_level_per_eV_per_atom": 0.56, "mean_states_per_eV_per_atom_in_ranges_from_the_fermi_level": {"−1.5 to 0 eV": 1.03, "−0.3 to 0 eV": 0.66, "0 to 0.3 eV": 0.42, "0 to 1.5 eV": 0.5}, "shares_at_the_fermi_level_percent": {"Fe 3d": 45, "Ru 4d": 23, "Mn 3d": 22, "Si 3p": 5, "the rest": 6}, "states_at_the_fermi_level_per_eV_per_atom_of_its_element": {"Mn 3d": 0.48, "Fe 3d": 1.0, "Ru 4d": 0.5, "Si 3p": 0.12}}, "ground_state": {"method": "r²SCAN", "program": "our DFT code", "energy_above_hull_meV_per_atom": 66, "magnetic_order": "antiferromagnetic"}, "notes_on_the_results": {"notes": ["Within 1.5 eV of the Fermi level the density of states, per eV and atom and averaged over about 0.1 eV, is highest (2.11) at the lower end of that range. Within 1.5 eV of the Fermi level it is lowest (0.30) at +0.95 eV.", "The remaining notes are on the crystal's structure and ground state.", "In its magnetic order, a distortion strains the crystal by up to 0.9% and shifts atoms by up to 0.03 Å, which is averaged out in the structure that is given."]}, "run_times": {"this_property": ["Our DFT code, r²SCAN single point with density of states (8 atoms, 10×10×10 k-mesh, 19×19×19 k-mesh for the density of states, spin-polarised): 56 s on 16 vCPUs (AMD EPYC)."]}}